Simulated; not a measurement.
{"formula": "SrLaReN4", "space_group": "P2_1/m", "property": "phonon spectrum", "method": {"name": "harmonic phonons by finite displacements in r²SCAN", "program": "Our DFT code for the forces and phonopy 4.13 for the interpolation, with our own scripts for the force constants and sums", "known_error": "In our tests of r²SCAN, 11 of 136 crystals with a measured structure had an imaginary mode, and in 7 crystals whose lowest mode was at 20i to 73i cm⁻¹, VASP's lay within 9 cm⁻¹ of it."}, "notes": ["The force constants are from frozen waves at 8 distinct wavevectors, on a superlattice that is at least 11 Å across.", "The LO–TO splitting is from Born charges and ε∞ found by perturbation theory in our DFT code with r²SCAN.", "The optical frequencies at Γ are without the shift of the longitudinal modes.", "The zone's boundary is listed only where a wave doubles the cell.", "The dispersion's lines are in the reciprocal axes of the conventional cell, and run from Γ up to the wave that doubles the primitive cell. A point with * is interpolated, which is least sure for the lowest branches, and can make a real mode imaginary. At ζ = 0 the longitudinal modes have their shift for that direction.", "A negative frequency is an imaginary one.", "Wavevectors q are in the reciprocal axes of the conventional cell.", "The values leave out spin–orbit coupling.", "The remaining notes are on the crystal's structure and ground state.", "The gap in r²SCAN is typically 20 to 30% too narrow, by our tests."], "caution": "Some of these results are doubtful; see the notes after them.", "structure": {"cell": {"a": 6.115, "b": 5.893, "c": 7.146, "beta": 107.37}, "sites": [["Sr", "2e", 0.2105, 0.25, 0.4273], ["La", "2e", 0.2886, 0.25, 0.9527], ["Re", "2e", 0.744, 0.25, 0.8058], ["N", "2e", 0.9204, 0.25, 0.0571], ["N", "2e", 0.9388, 0.25, 0.6576], ["N", "4f", 0.4469, 0.5069, 0.2341]], "relaxed_in": "r²SCAN", "starting_structure": "a calculated one from the Alexandria database"}, "values": {"has_imaginary_modes": true, "most_imaginary_frequency_cm-1": -61, "most_imaginary_at": "Γ", "highest_frequency_cm-1": 962, "optical_frequencies_at_gamma_cm-1": [-61, 73, 77, 80, 82, 83, 88, 101, 127, 132, 143, 167, 172, 179, 193, 196, 199, 210, 249, 250, 262, 316, 365, 373, 378, 407, 413, 416, 420, 469, 498, 784, 785, 813, 819, 825, 833, 958, 959], "highest_longitudinal_frequency_at_gamma_cm-1": 960, "frequencies_at_zone_boundary_cm-1": {"q = (1/2, 0, 1/2)": [-44, -36, 51, 66, 71, 76, 88, 91, 94, 116, 119, 129, 146, 150, 155, 160, 164, 188, 196, 203, 222, 229, 243, 261, 337, 358, 381, 384, 405, 414, 426, 436, 477, 488, 783, 787, 813, 833, 837, 870, 958, 959], "q = (0, 0, 1/2)": [-43, 37, 45, 53, 62, 77, 79, 88, 92, 93, 103, 122, 135, 149, 168, 176, 182, 196, 197, 202, 218, 247, 261, 266, 321, 351, 385, 388, 411, 415, 425, 429, 466, 496, 780, 788, 818, 819, 835, 873, 958, 959], "q = (1/2, 0, 0)": [-38, -15, 44, 48, 66, 75, 82, 86, 95, 117, 119, 119, 142, 145, 168, 173, 174, 182, 192, 210, 227, 228, 247, 247, 323, 358, 394, 396, 402, 411, 418, 441, 477, 489, 784, 786, 818, 822, 852, 866, 959, 961], "q = (0, 1/2, 0)": [31, 31, 46, 46, 70, 70, 94, 94, 101, 101, 124, 124, 143, 143, 177, 177, 188, 188, 196, 196, 246, 246, 259, 259, 348, 348, 381, 381, 401, 401, 447, 447, 464, 464, 795, 795, 821, 821, 851, 851, 955, 955], "q = (0, 1/2, 1/2)": [38, 38, 60, 60, 83, 83, 103, 103, 106, 106, 126, 126, 149, 149, 152, 152, 184, 184, 196, 196, 246, 246, 270, 270, 342, 342, 392, 392, 402, 402, 431, 431, 470, 470, 793, 793, 819, 819, 856, 856, 955, 955], "q = (1/2, 1/2, 0)": [52, 52, 66, 66, 81, 81, 92, 92, 106, 106, 122, 122, 144, 144, 164, 164, 180, 180, 200, 200, 244, 244, 259, 259, 356, 356, 378, 378, 400, 400, 439, 439, 460, 460, 811, 811, 822, 822, 843, 843, 957, 957], "q = (1/2, 1/2, 1/2)": [55, 55, 74, 74, 87, 87, 95, 95, 109, 109, 123, 123, 142, 142, 154, 154, 178, 178, 205, 205, 246, 246, 261, 261, 354, 354, 384, 384, 388, 388, 439, 439, 464, 464, 806, 806, 830, 830, 843, 843, 955, 955]}, "dispersion_cm-1": {"(ζ, 0, 0)": {"ζ = 0": [-61, 0, 0, 0, 73, 77, 80, 83, 88, 89, 101, 127, 132, 143, 167, 172, 184, 196, 199, 210, 227, 249, 258, 262, 316, 365, 373, 380, 413, 416, 420, 450, 469, 503, 784, 785, 817, 819, 825, 886, 958, 960], "ζ = 1/4*": [-54, 9, 29, 55, 62, 78, 78, 87, 92, 98, 113, 123, 134, 144, 167, 171, 184, 191, 192, 215, 219, 242, 248, 259, 320, 359, 383, 386, 412, 414, 419, 444, 474, 496, 784, 786, 817, 822, 834, 878, 958, 961], "ζ = 1/2": [-38, -15, 44, 48, 66, 75, 82, 86, 95, 117, 119, 119, 142, 145, 168, 173, 174, 182, 192, 210, 227, 228, 247, 247, 323, 358, 394, 396, 402, 411, 418, 441, 477, 489, 784, 786, 818, 822, 852, 866, 959, 961]}, "(0, ζ, 0)": {"ζ = 0": [-44, 0, 0, 0, 73, 77, 80, 83, 83, 101, 124, 127, 132, 143, 167, 179, 184, 193, 196, 199, 229, 249, 250, 262, 331, 365, 378, 395, 407, 413, 416, 420, 469, 498, 785, 813, 819, 825, 833, 852, 958, 959], "ζ = 1/4*": [-5, 12, 26, 45, 68, 75, 80, 90, 99, 102, 120, 127, 141, 147, 166, 179, 183, 192, 196, 198, 233, 244, 259, 262, 336, 360, 383, 383, 397, 414, 429, 433, 464, 488, 787, 810, 817, 823, 838, 854, 957, 957], "ζ = 1/2": [31, 31, 46, 46, 70, 70, 94, 94, 101, 101, 124, 124, 143, 143, 177, 177, 188, 188, 196, 196, 246, 246, 259, 259, 348, 348, 381, 381, 401, 401, 447, 447, 464, 464, 795, 795, 821, 821, 851, 851, 955, 955]}, "(0, 0, ζ)": {"ζ = 0": [-61, 0, 0, 0, 73, 77, 80, 83, 87, 88, 101, 127, 132, 167, 172, 174, 193, 196, 199, 200, 210, 249, 252, 262, 316, 365, 373, 386, 413, 416, 420, 428, 469, 502, 784, 785, 819, 824, 825, 872, 958, 959], "ζ = 1/4*": [-53, 19, 27, 50, 66, 74, 79, 88, 88, 89, 103, 124, 133, 160, 170, 175, 188, 195, 199, 200, 214, 248, 257, 264, 318, 357, 382, 385, 414, 414, 423, 427, 468, 499, 782, 787, 818, 820, 832, 872, 958, 959], "ζ = 1/2": [-43, 37, 45, 53, 62, 77, 79, 88, 92, 93, 103, 122, 135, 149, 168, 176, 182, 196, 197, 202, 218, 247, 261, 266, 321, 351, 385, 388, 411, 415, 425, 429, 466, 496, 780, 788, 818, 819, 835, 873, 958, 959]}}, "density_of_states": {"bin_width_cm-1": 50, "percent_of_modes": [4, 15, 12, 12, 8, 4, 2, 9, 8, 5, 0, 0, 0, 0, 0, 4, 8, 2, 0, 5], "percent_imaginary": 1.1}, "mean_frequency_cm-1": null, "zero_point_energy_meV_per_atom": null, "vibrational_entropy_J_per_K_mol_atoms": null, "isochoric_heat_capacity_J_per_K_mol_atoms": null}, "ground_state": {"method": "r²SCAN", "program": "our DFT code", "energy_above_hull_meV_per_atom": 0, "magnetic_order": "none"}, "notes_on_the_results": {"notes": ["There are imaginary modes at 4 of the 8 wavevectors that were calculated. The lowest calculated mode is 61i cm⁻¹ at Γ. It has 48% of its kinetic energy on La, 32% on N and 16% on Sr, and moves the atoms mostly along b. N moves furthest. So the crystal would distort at 0 K, unless zero-point motion prevents it. Heat can make such a structure stable, which harmonic phonons can't show.", "The sums over the modes don't count as values, since they need every mode to be real. With every imaginary mode, which is 1.1% of all, taken as a real one of the same size, the sums over the zone give a mean frequency of 340 cm⁻¹, a zero-point energy of 63.2 meV per atom, and at 298 K an entropy of 25.8 and a heat capacity of 19.3 J/(K·mol of atoms). The lowest gap in the spectrum runs from 272 to 316 cm⁻¹."]}, "run_times": {"this_property": ["Our DFT code, r²SCAN single point (14 atoms, 96 k-points): 44 s on 4 vCPUs (Intel Xeon).", "Our DFT code, r²SCAN single point, 109 runs: from 5 s (14 atoms, 96 k-points) to 58 s (28 atoms, 48 k-points) on 16 vCPUs, summing to 49 min.", "Our DFT code, r²SCAN DFPT permittivity and Born charges with their ground state (14 atoms, 60 k-points, further k-points of its own for the field's response): 26 s on 16 vCPUs (Intel Xeon).", "phonopy, phonon spectrum and thermal properties from given force constants (14 atoms): 4 s on 4 vCPUs (AMD EPYC).", "phonopy, phonon density of states from given force constants (14 atoms): 2 s on 4 vCPUs (AMD EPYC).", "phonopy, phonon dispersion from given force constants (14 atoms): 2 s on 4 vCPUs (AMD EPYC).", "Together these used 13 vCPU-hours."]}}